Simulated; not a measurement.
{"formula": "Nd6Si4S17", "space_group": "P-1", "property": "refractive index and optical absorption", "method": {"name": "r²SCAN by independent particles, moved to HSE06's gap, without excitons, local fields, phonons or spin–orbit coupling", "program": "our DFT code", "known_error": "We have no test with 4f electrons held in the core, and in our tests on 54 other crystals with direct gaps over 1.2 eV, it missed the refractive index measured below the gap by 3% on average."}, "notes": ["The 4f electrons of Nd are held in the core, so every transition from or to them is missing, and the real crystal can absorb light below these onsets.", "The onsets share the error of HSE06's gap. In our tests on six semiconductors with 4f electrons in the core, HSE06's gap was narrower than the measured one, mostly an edge of absorption, by 0.35 eV on average and by up to 0.6.", "Coordinates of k are in the reciprocal axes of the conventional cell.", "The remaining notes are on the crystal's structure and ground state.", "Nd is calculated as trivalent, with its 4f electrons held in the core, so their moment and levels are left out. Its PAW file is pslibrary's, regenerated with an added f projector that was set by agreement with VASP.", "The gap in r²SCAN is usually too narrow, but the 4f levels that are left out, above all Pr's and Tb's, can really lie inside a wide gap, and make the real one narrower still."], "values": {"refractive_index_at_long_wavelengths": 2.39, "electronic_permittivity": 5.73, "refractive_index_at_589_nm": 2.51, "refractive_index_at_589_nm_by_polarisation": {"at 37° from a": 2.47, "at 43° from b": 2.51, "at 30° from c": 2.54}, "birefringence_at_long_wavelengths": 0.057, "birefringence_at_589_nm": 0.067, "abbe_number": 16, "onset_of_direct_absorption_at_1_per_μm_eV": 3.58, "onset_above_band_gap_eV": 0.15, "onset_of_direct_absorption_at_10_per_μm_eV": 3.99, "direct_absorption_at_589_nm_per_μm": 0, "efficiency_of_an_ideal_solar_cell_0.5_μm_thick_by_direct_absorption_percent": 1.0}, "structure": {"cell": {"a": 8.988, "b": 9.967, "c": 14.271, "alpha": 82, "beta": 87.27, "gamma": 89.18}, "sites": [["Nd", "2i", 0.0153, 0.2665, 0.4635], ["Nd", "2i", 0.0861, 0.5799, 0.1657], ["Nd", "2i", 0.1054, 0.8848, 0.8154], ["Nd", "2i", 0.3348, 0.9108, 0.3424], ["Nd", "2i", 0.366, 0.5624, 0.6766], ["Nd", "2i", 0.4486, 0.2381, 0.0018], ["Si", "2i", 0.232, 0.9388, 0.0992], ["Si", "2i", 0.2497, 0.0006, 0.5837], ["Si", "2i", 0.2497, 0.5597, 0.9229], ["Si", "2i", 0.278, 0.5565, 0.3931], ["S", "2i", 0.011, 0.8737, 0.1152], ["S", "2i", 0.0158, 0.9942, 0.6219], ["S", "2i", 0.0409, 0.6491, 0.9518], ["S", "2i", 0.0643, 0.6431, 0.72], ["S", "2i", 0.1102, 0.7007, 0.3439], ["S", "2i", 0.1851, 0.4794, 0.5303], ["S", "2i", 0.2494, 0.1144, 0.1682], ["S", "2i", 0.2553, 0.3838, 0.852], ["S", "2i", 0.2986, 0.8078, 0.5417], ["S", "2i", 0.3093, 0.4132, 0.2995], ["S", "2i", 0.3053, 0.1339, 0.4606], ["S", "2i", 0.3204, 0.9824, 0.9569], ["S", "2i", 0.3406, 0.5007, 0.0565], ["S", "2i", 0.3541, 0.032, 0.7069], ["S", "2i", 0.3693, 0.7826, 0.1661], ["S", "2i", 0.3806, 0.7121, 0.8386], ["S", "2i", 0.484, 0.653, 0.3985]], "relaxed_in": "r²SCAN", "starting_structure": "a calculated one from the Materials Project"}, "ground_state": {"method": "r²SCAN", "program": "our DFT code", "energy_above_hull_meV_per_atom": 9, "magnetic_order_without_4f_moments": "none"}, "notes_on_the_results": {"notes": ["Every transition is moved up by 0.62 eV, which makes the least direct gap 3.47 eV, as in HSE06. The band gap in HSE06 is 3.43 eV, and without phonons nothing is absorbed between the two.", "The transition across r²SCAN's least direct gap, at a point near k = (0.19, −0.28, 0.03), is forbidden or nearly so: its Kane energy 2|p|²/m is under 0.01 eV. The first transition at that point whose mean Kane energy is 1 eV or more lies 1.06 eV higher.", "Some polarisation reaches 1 per μm at 3.51 eV, and at 3.60 eV all of them do, a spread of 0.09 eV. The first polarisation lies at 35° from c and the last at 35° from b, 73° apart.", "Up to 10 eV, the mean ε₂, smoothed by 0.1 eV, has a peak of 8.9 at 6.1 eV."]}, "run_times": {"this_property": ["Our DFT code, HSE06 single point with band energies (54 atoms, 4 k-points, bands at 10 k-points): 14 min on 32 vCPUs (AMD EPYC).", "Our DFT code, r²SCAN single point with independent-particle optics (54 atoms, 18 k-points, 476 bands, k·p interpolation between the k-points): 3.0 min on 16 vCPUs (Intel Xeon).", "Our DFT code, r²SCAN single point with independent-particle optics (54 atoms, 18 k-points, 1 k-point for the optics, 164 empty bands): 70 s on 16 vCPUs (AMD EPYC).", "Together these used 8.7 vCPU-hours."]}}